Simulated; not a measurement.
{"formula": "NbPt5Al", "space_group": "P4/mmm", "property": "plasma frequency and Fermi velocity", "method": {"name": "r²SCAN", "program": "The DFT code and BoltzTraP2 26.3.1", "known_error": "In our tests on 28 metals, its plasma frequencies missed the measured ones by 13% in the median and were mostly too high, most of all in the magnets Fe and FeSn, at 1.7 and 2.6 times the measured."}, "notes": ["BoltzTraP2 interpolated the bands from 440 irreducible k-points. The sums over the Fermi surface are at 300 K, without spin–orbit coupling. The plasma frequency is Drude's, unscreened. All electrons are taken to have one mean free path λ, which isn't calculated. Correlations that make electrons heavier are left out."], "values": {"plasma_frequency_eV": 3.22, "rms_fermi_velocity_1e5_m_per_s": 5.38, "resistivity_times_mean_free_path_1e-16_ohm_m2": 30.8, "lowest_plasma_frequency_eV": 2.32, "highest_plasma_frequency_eV": 3.58, "resistivity_times_mean_free_path_along_best_axis_1e-16_ohm_m2": 24.3, "resistivity_times_mean_free_path_along_worst_axis_1e-16_ohm_m2": 65.8}, "structure": {"cell": {"a": 3.999, "c": 6.935}, "sites": [["Nb", "1a", 0, 0, 0], ["Pt", "1c", 0.5, 0.5, 0], ["Pt", "4i", 0, 0.5, 0.2792], ["Al", "1d", 0.5, 0.5, 0.5]], "relaxed_in": "r²SCAN", "starting_structure": "a calculated one from the Alexandria database"}, "ground_state": {"method": "r²SCAN", "program": "dft", "energy_above_hull_meV_per_atom": 12, "magnetic_order": "none"}, "notes_on_the_results": {"notes": ["The plasma frequency is 3.58 eV in the ab plane and 2.32 along c, with a root mean square of 3.22. On their own k-mesh, these sums have 0.22 states per eV and atom at the Fermi level.", "The resistivity times λ is 24.3 × 10⁻¹⁶ Ω m² in the ab plane and 65.8 along c, with a harmonic mean of 30.8."]}, "run_times": {"this_property": ["r²SCAN single point with band energies, 2 runs (7 atoms, 384 k-points): 13 s (bands at 75 k-points) and 14 s (bands at 192 k-points) on 4 vCPUs (AMD EPYC).", "r²SCAN single point with band energies, 3 runs (7 atoms, 384 k-points): from 8 s (bands at 440 k-points) to 10 s (bands at 320 k-points) on 16 vCPUs (AMD EPYC), summing to 28 s.", "BoltzTraP2, band interpolation and Boltzmann transport, 3 runs (7 atoms, 5 bands): from 8 s (440 irreducible k-points) to 10 s (192 irreducible k-points) on 4 vCPUs (Intel Xeon), summing to 28 s.", "Together these used 11 vCPU-minutes."]}}